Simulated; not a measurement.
{"formula": "Ca4Bi2O", "space_group": "I4/mmm", "property": "dielectric response", "method": {"name": "r²SCAN perturbation theory for the field, and r²SCAN+rVV10 finite displacements for the vibrations, at 0 K", "program": "dft", "known_error": "In our tests against measurements, in r²SCAN, electronic permittivities of main-group and closed-shell compounds were typically 4% too high (65 crystals), and static ones from 20 to 40 were 16% off (20, mostly measured at room temperature)."}, "notes": ["In our tests on crystals that have gaps under 1.5 eV and no Pb or Bi, the electronic permittivity was up to 40% off.", "The indices and the reflectance, at normal incidence, hold well below the gap and above the vibrations, and the polarisability is by Clausius and Mossotti's relation. A single permittivity is a mean over directions, and the single index and the reflectance follow from the mean electronic permittivity. The principal indices are listed lowest first, and the birefringence is their spread.", "Tensors have x along a and y in the plane of a and b, and a Born tensor is that of the atom at its site's listed position, with a row for each direction of the field. An element's sites are numbered in the structure's order.", "The listed frequencies are harmonic, at Γ and transverse, with each degenerate set given once. Stability away from Γ wasn't calculated.", "The remaining notes are on the crystal's structure and ground state.", "Without spin–orbit coupling, the gap in r²SCAN+rVV10 of a compound of Pb, Bi or Po can be far wider than the real one, as it is in PbTe and Bi₂Te₃.", "With spin–orbit coupling a gap in r²SCAN+rVV10 is usually too narrow, so it needn't be nearer the real one than the gap without."], "caution": "Some of these results are doubtful; see the notes after them.", "values": {"static_permittivity": 25.8, "electronic_permittivity": 8.69, "ionic_permittivity": 17.1, "refractive_index": 2.95, "principal_refractive_indices": [2.862, 2.991, 2.991], "birefringence": 0.129, "reflectance_below_the_gap": 0.243, "electronic_polarisability_Å3_per_formula_unit": 31.4, "static_permittivity_tensor": [[17.9, 0, 0], [0, 17.9, 0], [0, 0, 41.8]], "electronic_permittivity_tensor": [[8.94, 0, 0], [0, 8.94, 0], [0, 0, 8.19]], "born_charges_e": [{"site": "Ca1", "mean": 2.21, "tensor": [[2.62, 0, 0], [0, 1.82, 0], [0, 0, 2.19]]}, {"site": "Ca2", "mean": 2.34, "tensor": [[2.46, 0, 0], [0, 2.46, 0], [0, 0, 2.1]]}, {"site": "Bi", "mean": -2.89, "tensor": [[-2.93, 0, 0], [0, -2.93, 0], [0, 0, -2.8]]}, {"site": "O", "mean": -3.34, "tensor": [[-3.52, 0, 0], [0, -3.52, 0], [0, 0, -2.97]]}], "infrared_active_frequencies_cm-1": [71, 124, 145, 148, 246, 303, 328], "permittivity_that_each_adds": [10.2, 3.78, 0.63, 0.23, 0.39, 0.36, 1.55], "other_optical_frequencies_cm-1": [63, 92, 150, 162, 163], "highest_polar_longitudinal_frequency_cm-1": 374}, "structure": {"cell": {"a": 4.714, "c": 16.432}, "sites": [["Ca", "4c", 0, 0.5, 0], ["Ca", "4e", 0, 0, 0.1632], ["Bi", "4e", 0, 0, 0.3594], ["O", "2a", 0, 0, 0]], "relaxed_in": "r²SCAN+rVV10", "starting_structure": "a calculated one from the Open Quantum Materials Database"}, "ground_state": {"method": "r²SCAN+rVV10", "program": "dft", "energy_above_hull_meV_per_atom": 0, "magnetic_order": "none"}, "notes_on_the_results": {"notes": ["The least direct gap is only 1.44 eV in r²SCAN, whose gaps are usually too narrow, and spin–orbit coupling is left out, so the electronic permittivity and the figures that follow from it may be far off.", "Of the 17.1 that the ions add to the mean permittivity, 10.2 comes from the vibration at 71 cm⁻¹ (kinetic energy 55% Ca and 44% O), 3.78 from that at 124 cm⁻¹ (66% Ca and 29% Bi) and 1.55 from that at 328 cm⁻¹ (87% O and 12% Ca). The polar vibrations' mean frequency, weighted by what each adds and taken over inverse squares, is 86 cm⁻¹.", "The lowest optical vibration's kinetic energy is 93% Bi, and the highest one's 87% O and 12% Ca.", "The structure's symmetry forbids piezoelectricity.", "The remaining notes are on the crystal's structure and ground state.", "The crystal's relaxation began in space group I4mm with 7 atoms in the primitive cell, and ended within 0.03 Å of the higher symmetry of space group I4/mmm."]}, "run_times": {"this_property": ["r²SCAN+rVV10 finite-difference Γ-point phonons with their ground state, 2 runs (7 atoms): 65 s (147 k-points) and 2.3 min (512 k-points) on 16 vCPUs (AMD EPYC).", "r²SCAN DFPT permittivity and Born charges with their ground state (7 atoms, 147 k-points, 1,176-point k-mesh for the density and further k-points of its own for the field's response): 68 s on 16 vCPUs (AMD EPYC).", "Together these used 72 vCPU-minutes."]}}